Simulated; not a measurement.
{"property": "core-level binding energies and their shifts (XPS)", "surface": "Si(100)-(2×1), with one OH and one H on each dimer, and every OH on the same side of the row", "species": "BF3 (boron trifluoride), adsorbed whole. Its B is bonded to 1 O of the surface. It accepts 1 hydrogen bond.", "structure_from": "r²SCAN+rVV10 in our DFT code relaxed it, after a search with a learned potential. It's the lowest structure found in which the adsorbate stays whole, and its reactions, which may lead lower, weren't searched for. In that functional it lies at -0.95 eV from the clean slab and the free adsorbate.", "series": ["Core levels after adsorption of compounds of B on Si(100)-(2×1), with one OH and one H on each dimer, and every OH on the same side of the row, changing the ligands", "Core levels after adsorption of the compounds MF3 on Si(100)-(2×1), with one OH and one H on each dimer, and every OH on the same side of the row, changing the central atom M", "Core levels after adsorption of BF3 on Si(100), changing how the surface is ended"], "slab": "The slab was cut from the bulk crystal, with 7 atomic layers and an H-capped back. The lowest 2 layers and their H are held. The best arrangements from annealing with the learned potential PET-MAD-S were at most 0.01 eV lower in DFT. Here its cell has 56 Si, 24 H, 4 O, B and 3 F in all, on 1.18 nm², which makes 0.85 of the added species per nm². The clean face is metastable, as a rearranged form of a slab of 84 atoms lies about 0.8 eV lower in r²SCAN+rVV10.", "definition": "A binding energy is the energy that takes one electron out of that atom's core shell, with the other electrons relaxed and the nuclei held, as in the main line of an X-ray photoelectron spectrum (XPS). It counts from the clean face's vacuum level, with the substrate's own lines held where they are on the clean face, as spectra are aligned in practice. A measured spectrum counts from the sample's Fermi level, and so lies several eV lower, so it's the distances between the lines here, the substrate's included, that compare with one. A shift is this line less the other, so that a positive one is a higher binding energy. Its initial-state part is the change in the depth of the shell's Kohn–Sham level without a hole, and its final-state part is the rest, which is negative where the hole is better screened. Satellites, multiplets and vibrations are left out.", "method": "Plane-wave PAW DFT in VASP 6.6.1, in r²SCAN, HSE06 and PBEsol, all on that one structure, with a cutoff of 450 eV, real-space projectors, Gaussian smearing of 0.05 eV, a shifted 2×2 mesh, and the Coulomb kernel cut off across the vacuum. The PAW files are Si_GW, H, O, B and F. Each energy is the difference of two self-consistent total energies, with and without the hole (ΔSCF). The hole is spherical and has no spin, and the rest of the core is frozen. The runs have no spin. The electron leaves the slab. Our own classical correction turns the thin slab, with a hole in every cell, into a thick solid with one hole. It treats the hole as a charge in a layered dielectric (after Komsa and Pasquarello, Phys. Rev. Lett. 110, 095505, 2013), whose permittivity is the slab's own answer to a field in r²SCAN. With a hole the bands' fillings are held, with few or no empty bands, so VASP's warnings of too few bands and of their order are expected. The energy is minimised until a step gains under 3 meV, or for at most 16 steps (twice, if those still gain over 30), in PBEsol from the ground state's orbitals, and then in each other functional from the last one's. That aims at the state which grows out of the ground state, though where the hole pulls an empty level down, electrons can drift into it. HSE06 took one point of that mesh, plus r²SCAN's change from there to the whole mesh. Charges are Bader's, from critic2, and count the hole's own. They're only a rough guide to a shift, since a hole makes its atom's basin swell, and the border between two atoms of one element moves easily. So a species' gain of Bader electrons overstates what the hole draws from the slab, most of all where its atom is bonded to the surface. A bond here is a distance within about 0.4 Å of the sum of two covalent radii.", "scale": "The calculation gives only differences, so each functional is made to match one measured line of each element, which no shift depends on: B 1s at 199.98 eV in BCl3 gas (as given by Beach, 1985); F 1s at 694.31 eV in HF gas (as given by Beach, 1985); O 1s at 539.9 eV in H2O gas (as given by Ozaki et al., 2016); Si 2p3/2 at 107.1 eV in SiH4 gas (our estimate from the 107.3 eV that Ozaki et al., 2016 give for Si 2p, which we take for the doublet's centre).", "known_errors": "Our lab check was on bare and ended faces of Si, Ge, diamond and SiC, small organic molecules on Si and Ge, and bare III–V faces. r²SCAN missed 31 measured shifts between two lines of one element in one sample by 0.12 eV on average, or 25% of their mean size (HSE06 by 0.12 eV and PBEsol by 0.14 eV), and by 0.6 at most, and had the right sign in 24 of the 25 of 0.2 eV or more. It missed 6 distances between lines of unlike elements by 0.17 eV on average, or 0.06% (HSE06 by 0.16 eV and PBEsol by 0.24 eV), and by 0.3 at most. In a change of those from one species or surface to another it missed by 0.23 eV, or 25% of the changes' mean size. That met our own marks. It had no case like this one, with such a species on this sort of substrate, so these values' errors may be larger. On the molecules by which we chose the PAW files, r²SCAN's shifts differed on average from those of all-electron PySCF, whose whole core relaxes, by 0.10 eV for B (3%; 5 molecules; 0.12 eV in the final-state part alone), 0.03 eV for F (3%; 8 molecules; 0.01 eV in the final-state part alone), 0.03 eV for O (2%; 8 molecules; 0.05 eV in the final-state part alone) and 0.18 eV for Si (7%; 6 molecules; 0.11 eV in the final-state part alone). In tests on a few insulators and semiconductors, a line moved by 0.03 eV on average and 0.16 at most with the holes twice as far apart, at the same coverage (21 holes, in PBEsol); by 0.03 eV on average and 0.10 at most with a thicker slab (9 holes, in PBEsol); by 0.01 eV on average and 0.08 at most with a finer k-mesh (15 holes, in PBEsol); by 0.03 eV on average and 0.13 at most with a cutoff of 600 eV and exact projectors (9 holes, in r²SCAN). No shift of a surface species from a free molecule was checked against measurements, and such a one also has the error of the face's vacuum level. The lines are for this coverage, and include the field of the species in the other cells. In three PBEsol tests outside metals, a quarter of the coverage moved a line by 0.14 to 0.37 eV, or 14 to 27% of the species' change to the vacuum level. A line also depends on its structure: bonds 0.02 Å shorter moved one molecule's Hf 4f by 0.22 eV.", "substrate": {"about": "Its own lines are of a hole on one atom near the clean slab's middle, which is only 6 Å under its outermost atoms, moved by their initial-state shifts to the mean of that element's atoms there.", "binding_energy_eV": {"Si 2p3/2": {"r²SCAN": 103.57, "HSE06": 103.68, "PBEsol": 103.71}}, "standard_deviation_of_those_atoms'_levels_in_r²SCAN_eV": {"Si": 0.15}, "electronic_permittivity_in_the_slab's_middle_in_r²SCAN": 11.4, "change_of_the_vacuum_level_from_the_clean_face's_in_r²SCAN_eV": 0.66}, "lines": [{"line": "B 1s", "atom": "B1", "which_is": "B in BF3, bonded to 3 F, and to O of the surface", "atoms_like_it_with_itself": 1, "bond_lengths_ang": {"F": [1.35, 1.38, 1.39], "surface O": [1.6]}, "height_over_the_clean_face's_outermost_heavy_atom_ang": 0.8, "binding_energy_eV": {"r²SCAN": 199.08, "HSE06": 198.98, "PBEsol": 198.9}, "shifts": [{"from": "free BF3's B bonded to 3 F", "eV": {"r²SCAN": -3.83, "HSE06": -3.88, "PBEsol": -3.85}, "initial-state_part_in_r²SCAN_eV": -1.26, "final-state_part_in_r²SCAN_eV": -2.57}], "in_r²SCAN": {"bader_charge_without_and_with_the_hole_e": [2.46, 2.33], "species'_gain_of_bader_electrons_with_the_hole": 0.4, "correction_for_the_hole's_images_already_included_eV": 2.86}}, {"line": "F 1s", "atom": "F2", "which_is": "F in BF3, bonded to B", "atoms_like_it_with_itself": 3, "bond_lengths_ang": {"B": [1.38]}, "height_over_the_clean_face's_outermost_heavy_atom_ang": -0.1, "binding_energy_eV": {"r²SCAN": 690.47, "HSE06": 690.43, "PBEsol": 690.39}, "shifts": [{"from": "free BF3's F bonded to B", "eV": {"r²SCAN": -4.34, "HSE06": -4.38, "PBEsol": -4.4}, "initial-state_part_in_r²SCAN_eV": -2.02, "final-state_part_in_r²SCAN_eV": -2.32}], "in_r²SCAN": {"bader_charge_without_and_with_the_hole_e": [-0.86, -0.03], "species'_gain_of_bader_electrons_with_the_hole": 0.1, "range_of_the_like_atoms'_initial-state_shifts_from_this_one_eV": [-0.13, 0.19], "correction_for_the_hole's_images_already_included_eV": 2.73}}, {"line": "O 1s", "atom": "O3", "which_is": "surface O bonded to H and Si, and to B of the species", "atoms_like_it_with_itself": 1, "bond_lengths_ang": {"H": [0.98], "Si": [1.75], "species B": [1.6]}, "hydrogen_bonds": ["donated to O, 2.09 Å from the H"], "height_over_the_clean_face's_outermost_heavy_atom_ang": -0.1, "binding_energy_eV": {"r²SCAN": 538.23, "HSE06": 538.23, "PBEsol": 538.14}, "in_r²SCAN": {"bader_charge_without_and_with_the_hole_e": [-1.51, -0.92], "correction_for_the_hole's_images_already_included_eV": 2.64}}], "agreement_of_the_functionals": {"shifts_whose_sign_they_agree_on": 2, "shifts_whose_sign_they_disagree_on": 0, "their_mean_span": "0.05 eV, or 1% of the shifts' mean size"}, "clean_face's_top_atoms'_binding_energies_in_r²SCAN_eV": ["O bonded to H and Si, 0.0 Å deep: 536.60"], "structure": {"about": "In Å, with z along the outward normal. The atoms with lines are numbered, and the rest of the species and the slab's nearest atoms follow.", "cell_ang": [[10.872, 0.0, 0.0], [0.0, 10.872, 0.0], [0.0, 0.0, 23.0]], "atoms": ["B1 0.00 0.00 0.00", "F2 -1.03 0.21 -0.88", "O3 1.34 0.16 -0.85", "F 0.02 -1.32 0.43", "F 0.11 0.92 0.99", "H 1.91 0.91 -0.60", "Si 1.65 -0.52 -2.44", "H -1.28 -2.44 -0.20", "H -1.78 2.87 -0.88", "O -1.81 -3.01 -0.78", "O 3.48 2.27 -0.84", "Si -0.24 -1.46 -3.47", "Si 2.53 1.25 -3.68", "Si 3.31 -2.25 -2.32", "Si -2.15 3.21 -2.29", "H -4.54 0.08 -0.90", "Si -3.07 1.41 -3.49", "Si -1.18 -3.29 -2.28", "H 3.64 -2.56 -0.90"]}, "run_times": ["the ground state of a slab in VASP, in PBEsol and then r²SCAN, with its answer to a field (88 atoms): 454 s on 16 vCPUs (AMD EPYC).", "the ground state of a slab in VASP, in PBEsol and then r²SCAN and then HSE06 (88 atoms): 830 s on 16 vCPUs (AMD EPYC).", "a core hole of a slab in VASP, in PBEsol and then r²SCAN, 3 runs (88 atoms): 241 to 301 s each on 16 vCPUs (AMD EPYC, Intel Xeon).", "a core hole of a slab in VASP, in PBEsol and then r²SCAN and then HSE06, 3 runs (88 atoms): 287 to 402 s each on 16 vCPUs (AMD EPYC, Intel Xeon)."]}